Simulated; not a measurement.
{"formula": "Zr3Mn2In3", "space_group": "P-62m", "property": "magnetic ground state among collinear orders", "method": {"name": "r²SCAN", "program": "dft", "known_error": "On metals of V to Ni other than oxides and halides in our tests, it told rightly whether a magnet has a net moment or is an antiferromagnet in 82 of 96, made strong magnets' net moments 14% too large on average, and gave moments to 13 of 22 that have no magnetic order. Its competing phases and elements may have used any of our builds. Put on one zero, their energies agreed within 0.13 meV per atom in nine of ten, but about one magnetic run in fifty ended in another state."}, "notes": ["The moments are spins alone, and a site's is that within a sphere whose radius is about 0.4 of its atom's shortest bond.", "The polarisation is averaged over about 0.1 eV.", "Moments that are too large can reverse the polarisation's sign, as they do in iron.", "In our tests r²SCAN made most magnetic metals' net moments too large, a few by over half. A weak moment can be several times too large, and even a large one may not be real."], "caution": "Some of these results are doubtful; see the notes after them.", "structure": {"cell": {"a": 7.404, "c": 3.429}, "sites": [["Zr", "3f", 0.417, 0, 0], ["Mn", "2d", "1/3", "2/3", 0.5], ["In", "3g", 0.7621, 0, 0.5]], "relaxed_in": "r²SCAN", "starting_structure": "a calculated one from the Alexandria database"}, "values": {"magnetic_order": "ferromagnetic", "kind_of_order_is_decided_in_this_method": true, "net_moment_μB_per_formula_unit": 4.33, "magnetisation_T": 0.31, "site_moments_μB": {"Zr": -0.48, "Mn": 3.33}, "spin_polarisation_at_fermi_level_percent": 5, "list_of_orders": [{"order": "parallel spins", "energy_meV_per_magnetic_atom": 0}, {"order": "spins opposed in none of the Mn–Mn pairs at 3.43 Å and 1/3 at 4.27 Å", "energy_meV_per_magnetic_atom": 103}, {"order": "spins opposed in none of the Mn–Mn pairs at 3.43 Å and 2/3 at 4.27 Å", "energy_meV_per_magnetic_atom": 171}, {"order": "spins opposed in half of the Mn–Mn pairs at 3.43 Å and none at 4.27 Å", "energy_meV_per_magnetic_atom": 203}, {"order": "spins opposed in all of the Mn–Mn pairs at 3.43 Å and all at 4.27 Å", "energy_meV_per_magnetic_atom": 228}]}, "ground_state": {"method": "r²SCAN", "program": "dft", "energy_above_hull_meV_per_atom": 48}, "notes_on_the_results": {"notes": ["By their coarse meshes of k-points, the list's energies can be several meV off.", "The opposed moments on Zr are too small to count in the order's name, and over 0.5 μB they would make it ferrimagnetic.", "This is the lowest state found from 11 collinear starts. The list's distances and energies, per Mn, are from rougher runs with fewer k-points, on the structure relaxed from parallel spins. With the two compared states relaxed and with the full k-points, the best other state lies 82 meV per Mn higher. The list leaves out further states, from +237 up."]}}